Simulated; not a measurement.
{"formula": "NiPtCuSn", "space_group": "Pmmm", "property": "relaxed structure and formation energy", "method": {"name": "r²SCAN", "program": "our DFT code", "known_error": "On alloys and other crystals with few anions or none in our tests, it missed measured formation enthalpies by 0.05 eV per atom and volumes by 1.5% on average. Its competing phases and elements may have used any of our builds. Put on one zero, their energies agreed within 0.13 meV per atom in nine of ten, but about one magnetic run in fifty ended in another state."}, "notes": ["A learned potential took the relaxation's first steps, and DFT finished it. No distortion of lower symmetry was looked for, except any that an order of spins or orbitals brings, so the crystal may be unstable against one.", "The values with spin–orbit coupling rest on a further run, with no atom moved. All the others leave it out. In our tests on six compounds, our DFT code and VASP differed by 0.01 eV per atom on average in the coupling's effect on the formation energy.", "The hull is built from a list of measured and predicted phases of these elements, in the same method. Most of those were relaxed by a learned potential and then loosely by DFT, which in a few left the potential's cell as it was.", "In our tests the cohesive energies of 22 transition metals missed by 0.4 eV per atom on average, and a compound carries its elements' errors in proportion.", "The states at the Fermi level are averaged over about 0.1 eV.", "Our list of phases has no other structure of this formula, so none was compared.", "r²SCAN puts grey tin, the reference for Sn, about 0.1 eV per atom too far below white tin, the metal (against the real difference in Mehl et al., arXiv:2010.07168). So a metal's formation energy can be about 0.1 eV too high for each Sn atom, as our fit to measured intermetallics also finds, with a wide scatter. That changes its energy above the hull only where elemental Sn is a competing phase."], "values": {"formation_energy_eV_per_atom": -0.223, "energy_above_hull_meV_per_atom": 82, "cohesive_energy_eV_per_atom": 4.59, "band_gap_eV": 0.0, "states_at_fermi_level_per_eV_per_atom": 0.37, "unenhanced_sommerfeld_coefficient_mJ_per_K2_per_mol_of_atoms": 0.87, "density_g_per_cm3": 12.67, "volume_Å3_per_atom": 14.29, "magnetic_order": "none", "formation_energy_with_spin_orbit_eV_per_atom": -0.208, "band_gap_with_spin_orbit_eV": 0.0, "states_at_fermi_level_with_spin_orbit_per_eV_per_atom": 0.38, "dimensions_of_bonding": 3, "is_polar": false, "nearest_neighbours_Å": {"Ni–Sn": 2.68, "Pt–Cu": 2.68}, "neighbours": {"Ni": "4 Sn at 2.68 Å, 4 Pt at 2.74 Å and 4 Cu at 2.75 Å [cuboctahedron]", "Pt": "4 Cu at 2.68 Å, 4 Ni at 2.74 Å and 4 Sn at 2.75 Å [cuboctahedron]", "Cu": "4 Pt at 2.68 Å, 4 Sn at 2.74 Å and 4 Ni at 2.75 Å [cuboctahedron]", "Sn": "4 Ni at 2.68 Å, 4 Cu at 2.74 Å and 4 Pt at 2.75 Å [cuboctahedron]"}, "shortest_distances_of_other_pairs_Å": {"Ni–Ni": 3.77, "Pt–Pt": 3.77, "Cu–Cu": 3.77, "Sn–Sn": 3.77}, "lowest_mixture_of_other_formulas": [{"formula": "PtSn", "space_group": "P6_3/mmc", "share_of_atoms": 0.429, "formation_energy_eV_per_atom": -0.607, "structure_is_from": "the Materials Project"}, {"formula": "PtCu7", "space_group": "Fm-3m", "share_of_atoms": 0.286, "formation_energy_eV_per_atom": -0.088, "structure_is_from": "Alexandria"}, {"formula": "Ni", "share_of_atoms": 0.196}, {"formula": "Ni3Sn2", "space_group": "Pnma", "share_of_atoms": 0.089, "formation_energy_eV_per_atom": -0.215, "structure_is_from": "the Materials Project"}], "energy_above_that_mixture_meV_per_atom": 82}, "structure": {"cell": {"a": 3.77, "b": 3.814, "c": 3.974}, "sites": [["Ni", "1a", 0, 0, 0], ["Pt", "1d", 0.5, 0, 0.5], ["Cu", "1g", 0, 0.5, 0.5], ["Sn", "1f", 0.5, 0.5, 0]], "relaxed_in": "r²SCAN", "before_relaxation": {"source": "a calculated one from the Alexandria database", "space_group": "Pmmm", "cell": {"a": 3.813, "b": 3.848, "c": 4.024}, "sites": [["Ni", "1a", 0, 0, 0], ["Pt", "1d", 0.5, 0, 0.5], ["Cu", "1g", 0, 0.5, 0.5], ["Sn", "1f", 0.5, 0.5, 0]]}}, "notes_on_the_results": {"notes": ["The formation energy is relative to ferromagnetic fcc Ni, fcc Pt, fcc Cu and grey Sn.", "No lower state came from starting with parallel or opposed spins."]}, "run_times": {"relaxation_and_ground_state": ["The learned potential PET-OMat, first guess at the structure, which DFT may not use (4 atoms): 9 s on 4 vCPUs (AMD EPYC).", "Our DFT code, r²SCAN single point, 13 runs: from 8 s (4 atoms, 588 k-points, light settings) to 29 s (8 atoms, 7×7×7 k-mesh, spin-polarised, light settings) on 4 vCPUs (Intel Xeon), summing to 3.1 min.", "Our DFT code, r²SCAN relaxation (4 atoms, 640 k-points, 5 steps): 14 s on 4 vCPUs (Intel Xeon).", "Our DFT code, r²SCAN relaxation (4 atoms, 3,718 k-points, 5 steps): 23 s on 16 vCPUs (Intel Xeon).", "Our DFT code, r²SCAN single point with band energies (4 atoms, 700 k-points, bands at 559 k-points): 19 s on 4 vCPUs (Intel Xeon).", "Our DFT code, r²SCAN single point with density of states (4 atoms, 2,662 k-points): 32 s on 4 vCPUs (Intel Xeon).", "Our DFT code, r²SCAN+SOC single point with density of states (4 atoms, 2,662 k-points): 39 s on 16 vCPUs (Intel Xeon).", "Together these used 34 vCPU-minutes."]}}